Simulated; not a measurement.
{"formula": "Ba2Rh4Sb3As", "space_group": "P-4m2", "property": "relaxed structure and formation energy", "method": {"name": "r²SCAN", "program": "dft", "known_error": "On compounds other than oxides and halides in our tests, it missed measured formation enthalpies by 0.06 eV per atom and volumes by 1.6% on average. Its competing phases and elements may have used any of our builds. Put on one zero, their energies agreed within 0.13 meV per atom in nine of ten, but about one magnetic run in fifty ended in another state."}, "notes": ["A learned potential took the relaxation's first steps, and DFT finished it. No distortion of lower symmetry was looked for, except any that an order of spins or orbitals brings, so the crystal may be unstable against one.", "The values with spin–orbit coupling rest on a further run, with no atom moved and the spins started along c. All the others leave it out.", "The hull is built from a list of measured and predicted phases of these elements, in the same method. Most of those were relaxed by a learned potential and then loosely by DFT, which in a few left the potential's cell as it was.", "In our tests the cohesive energies of 22 transition metals missed by 0.4 eV per atom on average, and a compound carries its elements' errors in proportion.", "The states at the Fermi level are averaged over about 0.1 eV.", "A label such as Rh1 counts that element's sites, in the structure's order.", "Our list of phases has no other structure of this formula, so none was compared.", "The magnetic orders were compared without spin–orbit coupling, which is strong on Rh, and can change which is lowest."], "caution": "Some of these results are doubtful; see the notes after them.", "values": {"formation_energy_eV_per_atom": -0.778, "energy_above_hull_meV_per_atom": 72, "cohesive_energy_eV_per_atom": 4.41, "band_gap_eV": 0.0, "states_at_fermi_level_per_eV_per_atom": 0.53, "unenhanced_sommerfeld_coefficient_mJ_per_K2_per_mol_of_atoms": 1.24, "density_g_per_cm3": 8.31, "volume_Å3_per_atom": 22.5, "magnetic_order": "ferromagnetic", "kind_of_order_is_decided_in_this_method": false, "net_moment_μB_per_formula_unit": 0.72, "formation_energy_with_spin_orbit_eV_per_atom": -0.775, "band_gap_with_spin_orbit_eV": 0.0, "states_at_fermi_level_with_spin_orbit_per_eV_per_atom": 0.53, "dimensions_of_bonding": 3, "is_polar": false, "nearest_neighbours_Å": {"Rh–As": 2.59, "Rh–Sb": 2.59, "Ba–Sb": 3.44}, "neighbours": {"Ba": "6 Sb (2 at 3.44 and 4 at 3.55 Å), 2 As at 3.44 Å and 9 Rh (4 at 3.54, 4 at 3.57 and 1 at 3.73 Å) [1 more Sb at 4.06 Å]", "Rh1 and Rh2": "4 Sb at 2.67 Å, 4 Rh at 3.27 Å and 4 Ba at 3.57 Å", "Rh3": "3 Sb (2 at 2.59 and 1 at 2.74 Å), 2 As at 2.59 Å and 5 Ba (4 at 3.54 and 1 at 3.73 Å)", "Sb1": "4 Rh at 2.59 Å and 4 Ba at 3.44 Å", "Sb2": "5 Rh (4 at 2.67 and 1 at 2.74 Å) and 4 Ba at 3.55 Å [1 more Ba at 4.06 Å]", "As": "4 Rh at 2.59 Å and 4 Ba at 3.44 Å [distorted AsRh₄Ba₄ triangular dodecahedron]"}, "lowest_mixture_of_other_formulas": [{"formula": "BaRh2Sb2", "space_group": "C2/c", "share_of_atoms": 0.75, "formation_energy_eV_per_atom": -0.821, "structure_is_from": "our own calculations"}, {"formula": "BaRh2As2", "space_group": "I4/mmm", "share_of_atoms": 0.25, "formation_energy_eV_per_atom": -0.937, "structure_is_from": "the Materials Project"}], "energy_above_that_mixture_meV_per_atom": 72}, "structure": {"cell": {"a": 4.621, "c": 10.538}, "sites": [["Ba", "2g", 0, 0.5, 0.2579], ["Rh", "1a", 0, 0, 0], ["Rh", "1b", 0.5, 0.5, 0], ["Rh", "2g", 0, 0.5, 0.6121], ["Sb", "1c", 0.5, 0.5, 0.5], ["Sb", "2g", 0, 0.5, 0.8725], ["As", "1d", 0, 0, 0.5]], "relaxed_in": "r²SCAN", "before_relaxation": {"source": "a calculated one from the Alexandria database", "space_group": "P-4m2", "cell": {"a": 4.615, "c": 10.746}, "sites": [["Ba", "2g", 0, 0.5, 0.2586], ["Rh", "1a", 0, 0, 0], ["Rh", "1b", 0.5, 0.5, 0], ["Rh", "2g", 0, 0.5, 0.6165], ["Sb", "1c", 0.5, 0.5, 0.5], ["Sb", "2g", 0, 0.5, 0.872], ["As", "1d", 0, 0, 0.5]]}}, "notes_on_the_results": {"notes": ["The formation energy is relative to bcc Ba, fcc Rh, rhombohedral Sb and black As (not its usual form).", "The magnetic order is undecided, since the lowest states are too close to rank with confidence. DFT often gives a metal weak moments that the real one lacks, so this one's may not be real."]}, "run_times": {"relaxation_and_ground_state": ["The learned potential PET-MAD, first guess at the structure, which DFT may not use (10 atoms): 13 s on 4 vCPUs (AMD EPYC).", "r²SCAN single point, 6 runs: from 13 s (10 atoms, 144 k-points, light settings) to 2.4 min (20 atoms, 72 k-points, spin-polarised, light settings) on 4 vCPUs (AMD EPYC), summing to 4.6 min.", "r²SCAN single point, 10 runs (spin-polarised): from 13 s (10 atoms, 512 k-points) to 64 s (20 atoms, 72 k-points, light settings) on 16 vCPUs (AMD EPYC), summing to 6.5 min.", "r²SCAN relaxation, 5 runs (spin-polarised): from 21 s (10 atoms, 192 k-points, 5 steps) to 1.8 min (40 atoms, 128 k-points, 3 steps) on 16 vCPUs (AMD EPYC), summing to 4.2 min.", "r²SCAN single point with band energies (10 atoms, 512 k-points, bands at 121 k-points, spin-polarised): 46 s on 16 vCPUs (AMD EPYC).", "r²SCAN single point with density of states (10 atoms, 147 k-points, 1,176-point k-mesh for the density of states, spin-polarised): 30 s on 16 vCPUs (AMD EPYC).", "r²SCAN+SOC single point with density of states (10 atoms, 147 k-points, 1,176-point k-mesh for the density of states): 82 s on 16 vCPUs (AMD EPYC).", "Together these used 3.9 vCPU-hours."]}}